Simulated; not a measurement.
{"formula": "SrLaCuS3", "space_group": "Cmcm", "property": "electric field gradients and quadrupole couplings", "method": {"name": "r²SCAN", "program": "dft", "known_error": "In our tests on 74 crystals, 83 quadrupole couplings of various elements lay typically 10% from the measured ones, and within 25% four times in five, though small ones can be far off."}, "notes": ["The gradients are for atoms at rest. Vzz is the tensor's principal value of largest size. A coupling is the size of eQVzz/h, for the isotope's tabulated quadrupole moment Q (Stone, IAEA, INDC(NDS)-0833, 2021). A site's number counts its element's sites in the structure's order.", "The remaining notes are on the crystal's structure and ground state.", "r²SCAN puts Cu's and Ag's filled d levels too high, so such a compound's gap is typically 0.6 to 1.1 eV too narrow, and can close."], "caution": "The crystal's structure or ground state is in some doubt; see the notes after the results.", "structure": {"cell": {"a": 4.055, "b": 12.969, "c": 10.869}, "sites": [["Sr", "4c", 0, 0.2509, 0.25], ["La", "4a", 0, 0, 0], ["Cu", "4c", 0, 0.5278, 0.25], ["S", "4c", 0, 0.9242, 0.25], ["S", "8f", 0, 0.3598, 0.5833]], "relaxed_in": "r²SCAN", "starting_structure": "a calculated one from the Open Quantum Materials Database"}, "values": {"sites": {"Sr": {"Vzz_1e21_V_per_m2": -3.53, "asymmetry": 0.76, "isotope": "87Sr", "quadrupole_coupling_size_MHz": 26.0, "highest_NQR_line_MHz": 4.13}, "La": {"Vzz_1e21_V_per_m2": 4.8, "asymmetry": 0.21, "isotope": "139La", "quadrupole_coupling_size_MHz": 23.9, "highest_NQR_line_MHz": 5.11}, "Cu": {"Vzz_1e21_V_per_m2": -1.49, "asymmetry": 0.4, "Vzz_axis": "along c", "isotope": "63Cu", "quadrupole_coupling_size_MHz": 7.93, "highest_NQR_line_MHz": 4.07}, "S1": {"Vzz_1e21_V_per_m2": 5.65, "asymmetry": 0.77, "isotope": "33S", "quadrupole_coupling_size_MHz": 9.48, "highest_NQR_line_MHz": 5.19}, "S2": {"Vzz_1e21_V_per_m2": 5.15, "asymmetry": 0.15, "isotope": "33S", "quadrupole_coupling_size_MHz": 8.64, "highest_NQR_line_MHz": 4.34}}}, "ground_state": {"method": "r²SCAN", "program": "dft", "energy_above_hull_meV_per_atom": 33, "magnetic_order": "none"}, "notes_on_the_results": {"notes": ["By Löwdin's projections, Cu's d orbitals hold 9.77 electrons, and dxy + dx²−y² − (dxz + dyz)/2 − dz² is +0.02, with z along the axis of Vzz. These counts move charge from anions to cations, so they compare only between sites with like neighbours, and to about 0.03 electron. A positive imbalance makes Vzz more positive, but uneven p orbitals, which aren't counted, often outweigh it.", "The remaining notes are on the crystal's structure and ground state.", "The crystal lies 33 meV per atom above another structure of this formula, one from the Materials Project in space group Pnma."]}, "run_times": {"this_property": ["r²SCAN single point with electric field gradients (12 atoms, 162 k-points): 18 s on 4 vCPUs (AMD EPYC).", "r²SCAN single point (12 atoms, 162 k-points): 27 s on 4 vCPUs (AMD EPYC).", "Together these used 3.0 vCPU-minutes."]}}